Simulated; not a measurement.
{"formula": "CrRhSe4", "space_group": "C2/m", "property": "electric field gradients and quadrupole couplings", "method": {"name": "r²SCAN+rVV10", "program": "dft", "known_error": "In our tests on 74 crystals, none a known magnet or with a U, 83 quadrupole couplings lay typically 10% from the measured ones, but small ones can be far off, and in four salts with nearly degenerate d orbitals Fe's Mössbauer splittings were mostly 1.6 to 3 times too large."}, "notes": ["The gradients are for atoms at rest. Vzz is the tensor's principal value of largest size. A coupling is the size of eQVzz/h, for the isotope's tabulated quadrupole moment Q (Stone, IAEA, INDC(NDS)-0833, 2021). A site's number counts its element's sites in the structure's order.", "The gradients are those of the magnetic state, whose order, uneven filling of the orbitals or slight distortion can give a site a gradient or an asymmetry that the structure's symmetry forbids. Where it makes a site's atoms differ, the largest is given. An NQR line leaves out the hyperfine field of that order, which would split it.", "The remaining notes are on the crystal's structure and ground state.", "Without a U, r²SCAN+rVV10 can turn an insulating sulfide or selenide with moments into a metal, as r²SCAN did GaV₄S₈ in our tests, though most such metals had no gap in HSE06 either.", "r²SCAN+rVV10 can give a metal moments that are too large, or that the real one lacks, and can choose the wrong order."], "caution": "Some of these results are doubtful; see the notes after them.", "values": {"sites": {"Cr": {"Vzz_1e21_V_per_m2": 1.21, "asymmetry": 0.51, "Vzz_axis": "at 78° to its shortest bond (to Se)", "isotope": "53Cr", "quadrupole_coupling_size_MHz": 4.37, "highest_NQR_line_MHz": 2.28}, "Rh": {"Vzz_1e21_V_per_m2": -1.33, "asymmetry": 0.98}, "Se1": {"Vzz_1e21_V_per_m2": -9.16, "asymmetry": 0.09}, "Se2": {"Vzz_1e21_V_per_m2": 13.4, "asymmetry": 0.37}}}, "structure": {"cell": {"a": 12.348, "b": 3.616, "c": 6.087, "beta": 118.94}, "sites": [["Cr", "2a", 0, 0, 0], ["Rh", "2d", 0, 0.5, 0.5], ["Se", "4i", 0.129, 0, 0.4663], ["Se", "4i", 0.3708, 0, 0.0349]], "relaxed_in": "r²SCAN+rVV10", "starting_structure": "a calculated one from the Alexandria database"}, "ground_state": {"method": "r²SCAN+rVV10", "program": "dft", "energy_above_hull_meV_per_atom": 102, "magnetic_order": "antiferromagnetic"}, "notes_on_the_results": {"notes": ["By Löwdin's projections, Cr's d orbitals hold 4.83 electrons, and dxy + dx²−y² − (dxz + dyz)/2 − dz² is +0.02, with z along the axis of Vzz. These counts move charge from anions to cations, so they compare only between sites with like neighbours, and to about 0.03 electron. A positive imbalance makes Vzz more positive, but uneven p orbitals, which aren't counted, often outweigh it.", "At Rh, Se1 and Se2, a coarser mesh of k-points may change the gradient by up to a quarter, or by 0.04 × 10²¹ V/m² where it is small.", "Where the asymmetry is near 1, Vzz's sign and axis say little."]}, "run_times": {"this_property": ["r²SCAN+rVV10 single point with electric field gradients, 2 runs (12 atoms, spin-polarised): 36 s (360 k-points) and 2.2 min (756 k-points) on 16 vCPUs (Intel Xeon).", "r²SCAN+rVV10 single point (12 atoms, 384 k-points, spin-polarised): 72 s on 16 vCPUs (Intel Xeon).", "Together these used 65 vCPU-minutes."]}}